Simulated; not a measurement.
{"material": "amorphous AlDyO₃ on 4H-SiC", "family": "amorphous insulators on GaN and silicon carbide", "design": {"channel": "4H-SiC", "host": "Dy", "guest": "Al", "share": 0.5, "nitrogen": 0}, "what": "one cell of amorphous AlDyO₃", "formula": "Al22Dy22O66", "method": "Quenched from the melt with the learned potential PET-MAD, which also gave the vibrations, and relaxed with its cell in r²SCAN (our DFT code). The gap with vibrations is from one snapshot, so its difference from the gap at rest is noisy. A gap is at Γ. It passes over one filled level for every 20 anions, and up to as many empty ones that are spread over fewer than ten atoms. The optical permittivity is from r²SCAN in VASP.", "check_against_measurements": {"summary": "Barriers for holes were compared with 18 photoemission values from three groups, mostly of simple oxides on GaN. A change of insulator within one group's values was 0.63 eV off, against 1.03 eV for predicting no change, but among the metal oxides alone it was hardly better than predicting no change. Barriers for electrons failed the same check (1.6 eV off, no better than no change), and oxynitrides, the interface's own dipole and the other properties are unchecked.", "properties": {"barrier for holes": {"bar": "missed, with an error in a change of 0.63 eV, where 0.5 was allowed and predicting no change gives 1.03", "least_change_taken_as_resolved": "0.65 eV"}}, "failed": {"barrier for electrons": "an error in a change of 1.63 eV, against a bar of 0.50 and 1.60 for predicting no change"}}, "known_limit": "Against 12 measured cases on GaN and SiC, ten of this method's conduction edges were within about 0.8 eV, as often high as low. MgO's was about 3 eV too low, and that of an oxide of Al and Ti 1.5 eV too high. So a change in the barrier for electrons between insulators was no better than predicting none. Where our DFT code holds a lanthanide's 4f shell in the core, it uses pslibrary's PAW files with an added f projector. That projector was set by agreement with VASP, so a repeat in VASP isn't wholly independent.", "caveats": ["The learned potential treated Dy as Y. DFT has Dy with its 4f shell in the core, so the edges leave out any 4f levels.", "By our own rule, a cell is partly crystallised if its cations' strongest Bragg peak is over half a perfect crystal's. Glassy ones have 0.15 to 0.4 of it, and some lie between.", "The hybrid's gaps of these glasses can miss those of real films by about 2 eV either way. Silica's is 9.9 eV against a measured 8.9 (Afanas'ev and Stesmans, 2000), and MgO's barriers on GaN are 2.3 eV for holes and 0.1 for electrons, against a measured 1.2 and 2.8 (Supardan and colleagues, 2019)."], "quench_ps": 13.8, "partly_crystallised": false, "density_g_cm3": 5.778, "optical_permittivity_zz": 3.22, "gap_ev": {"r2scan": 4.05, "hse06": 5.063, "dielectric_dependent_pbe0": 6.363, "dielectric_dependent_pbe0_with_vibrations": 6.271}, "cations": {"Al": {"anions_around": 4.318, "median_bond_angstrom": 1.78}, "Dy": {"anions_around": 6.182, "median_bond_angstrom": 2.298}}, "largest_force_left_ev_angstrom": 0.023, "structure_from_learned_potential": {"lattice_angstrom": [[11.516, 0.0, 0.0], [0.0, 11.516, 0.0], [0.0, 0.0, 11.516]], "sites_fractional": [["O", 0.7513, 0.3221, 0.0748], ["Al", 0.0802, 0.2469, 0.2681], ["O", 0.5758, 0.1235, 0.0533], ["O", 0.1143, 0.626, 0.3325], ["Al", 0.8712, 0.5169, 0.7433], ["O", 0.2131, 0.965, 0.7671], ["Al", 0.8717, 0.7173, 0.5358], ["O", 0.7785, 0.8158, 0.6072], ["O", 0.9262, 0.7154, 0.2071], ["Dy", 0.0257, 0.6426, 0.0297], ["O", 0.1704, 0.158, 0.1848], ["Dy", 0.2335, 0.3449, 0.6144], ["O", 0.7552, 0.2578, 0.4584], ["Dy", 0.4666, 0.632, 0.4998], ["O", 0.6043, 0.487, 0.5929], ["O", 0.2641, 0.2061, 0.4526], ["O", 0.808, 0.029, 0.4672], ["Dy", 0.8277, 0.8731, 0.1153], ["Al", 0.2548, 0.6644, 0.2902], ["O", 0.5484, 0.0422, 0.8152], ["O", 0.85, 0.1435, 0.6667], ["Al", 0.5291, 0.1627, 0.1922], ["Al", 0.0664, 0.4916, 0.3802], ["O", 0.9099, 0.5887, 0.6107], ["Dy", 0.5288, 0.9338, 0.9712], ["O", 0.8064, 0.3908, 0.6948], ["O", 0.9042, 0.7735, 0.9764], ["O", 0.1381, 0.7387, 0.8938], ["Al", 0.8614, 0.1071, 0.8147], ["Dy", 0.6169, 0.4496, 0.1473], ["O", 0.5498, 0.7514, 0.3873], ["O", 0.3909, 0.4398, 0.498], ["Dy", 0.5792, 0.7701, 0.202], ["O", 0.3449, 0.5389, 0.2471], ["O", 0.222, 0.8007, 0.2233], ["Dy", 0.8517, 0.1046, 0.2966], ["O", 0.4222, 0.0955, 0.2817], ["Dy", 0.1102, 0.377, 0.8991], ["O", 0.986, 0.2524, 0.968], ["Al", 0.72, 0.1758, 0.0236], ["O", 0.7518, 0.2012, 0.8719], ["Al", 0.3975, 0.1282, 0.4274], ["Dy", 0.4061, 0.4444, 0.8558], ["O", 0.9458, 0.2495, 0.1967], ["O", 0.7125, 0.8892, 0.2719], ["O", 0.6486, 0.4261, 0.3462], ["O", 0.4688, 0.5192, 0.0377], ["Dy", 0.6739, 0.8764, 0.4557], ["Al", 0.1415, 0.1, 0.4582], ["O", 0.5025, 0.2449, 0.4555], ["O", 0.1455, 0.3793, 0.3067], ["O", 0.413, 0.3118, 0.6897], ["O", 0.2182, 0.6233, 0.0806], ["Al", 0.7392, 0.1421, 0.5623], ["Dy", 0.7849, 0.4521, 0.4888], ["O", 0.9714, 0.9702, 0.2163], ["O", 0.4886, 0.3108, 0.2132], ["O", 0.2741, 0.4049, 0.9946], ["O", 0.7052, 0.6097, 0.1937], ["O", 0.9132, 0.4943, 0.3478], ["O", 0.1848, 0.9654, 0.0438], ["O", 0.6615, 0.8304, 0.0385], ["Dy", 0.4706, 0.1258, 0.6797], ["Al", 0.6324, 0.2773, 0.3667], ["O", 0.027, 0.1664, 0.3875], ["O", 0.6162, 0.8213, 0.7892], ["Al", 0.4799, 0.753, 0.7678], ["Dy", 0.0508, 0.8208, 0.3135], ["Al", 0.9091, 0.3344, 0.0746], ["O", 0.4488, 0.7777, 0.6203], ["O", 0.1952, 0.7571, 0.6594], ["O", 0.6252, 0.2439, 0.645], ["O", 0.9826, 0.8218, 0.7315], ["O", 0.1946, 0.9705, 0.3949], ["O", 0.0952, 0.0663, 0.5982], ["Al", 0.3237, 0.516, 0.0905], ["Dy", 0.9288, 0.9605, 0.6093], ["Al", 0.6248, 0.5283, 0.7454], ["Dy", 0.27, 0.798, 0.0154], ["O", 0.3129, 0.7087, 0.4273], ["O", 0.2347, 0.4737, 0.7546], ["O", 0.6604, 0.1632, 0.2714], ["Dy", 0.3408, 0.3667, 0.3282], ["O", 0.9779, 0.8134, 0.4848], ["O", 0.8242, 0.0714, 0.0658], ["O", 0.7515, 0.5983, 0.7904], ["O", 0.3984, 0.0275, 0.5365], ["O", 0.6314, 0.0234, 0.5991], ["Al", 0.1301, 0.835, 0.777], ["Al", 0.6509, 0.9587, 0.7368], ["Al", 0.8327, 0.6187, 0.2825], ["Dy", 0.8125, 0.7812, 0.82], ["O", 0.9802, 0.4651, 0.0536], ["O", 0.0003, 0.5213, 0.8197], ["O", 0.0046, 0.0629, 0.8383], ["O", 0.7837, 0.6627, 0.4239], ["O", 0.4925, 0.5991, 0.7711], ["O", 0.7892, 0.9719, 0.798], ["Al", 0.5086, 0.3601, 0.575], ["Al", 0.7035, 0.3014, 0.7653], ["O", 0.1109, 0.4669, 0.5286], ["O", 0.6021, 0.3998, 0.827], ["Al", 0.1281, 0.0897, 0.7497], ["Dy", 0.1091, 0.5974, 0.6745], ["Dy", 0.037, 0.0833, 0.0533], ["Dy", 0.292, 0.8619, 0.5437], ["O", 0.4053, 0.8097, 0.8853], ["Dy", 0.2727, 0.9899, 0.2095], ["O", 0.1719, 0.2357, 0.7623], ["O", 0.4281, 0.8832, 0.1262]]}, "structure_after_r2scan": {"lattice_angstrom": [[11.416, 0.187, 0.122], [0.187, 11.376, -0.044], [0.122, -0.044, 11.566]], "sites_fractional": [["O", 0.7552, 0.3255, 0.0789], ["Al", 0.0823, 0.2571, 0.2653], ["O", 0.5813, 0.1189, 0.0539], ["O", 0.1096, 0.6309, 0.3118], ["Al", 0.8647, 0.5061, 0.7354], ["O", 0.1969, 0.9526, 0.7493], ["Al", 0.866, 0.7227, 0.547], ["O", 0.7693, 0.8279, 0.6158], ["O", 0.921, 0.734, 0.2221], ["Dy", 0.0411, 0.6529, 0.0726], ["O", 0.1731, 0.1622, 0.1847], ["Dy", 0.2311, 0.3442, 0.6174], ["O", 0.7543, 0.2502, 0.4525], ["Dy", 0.4559, 0.6312, 0.4798], ["O", 0.5995, 0.489, 0.5894], ["O", 0.2616, 0.2081, 0.4523], ["O", 0.8266, 0.0228, 0.4744], ["Dy", 0.831, 0.8861, 0.117], ["Al", 0.2534, 0.6701, 0.273], ["O", 0.5655, 0.0336, 0.8009], ["O", 0.8234, 0.1379, 0.6851], ["Al", 0.5359, 0.1519, 0.1953], ["Al", 0.0666, 0.5007, 0.3761], ["O", 0.8957, 0.5835, 0.6049], ["Dy", 0.5383, 0.9313, 0.955], ["O", 0.8044, 0.3825, 0.6782], ["O", 0.9176, 0.7708, 0.994], ["O", 0.1424, 0.7337, 0.9127], ["Al", 0.8467, 0.0914, 0.8421], ["Dy", 0.6208, 0.452, 0.1551], ["O", 0.5438, 0.7527, 0.3725], ["O", 0.3868, 0.439, 0.5016], ["Dy", 0.5811, 0.771, 0.1899], ["O", 0.3607, 0.5363, 0.256], ["O", 0.207, 0.8152, 0.2177], ["Dy", 0.8606, 0.1208, 0.317], ["O", 0.4277, 0.0866, 0.2849], ["Dy", 0.1137, 0.3849, 0.8985], ["O", 0.9934, 0.2599, 0.9701], ["Al", 0.7198, 0.1823, 0.0227], ["O", 0.7431, 0.2085, 0.8757], ["Al", 0.3961, 0.1237, 0.4295], ["Dy", 0.4047, 0.4405, 0.8497], ["O", 0.947, 0.2564, 0.1954], ["O", 0.7018, 0.8933, 0.2612], ["O", 0.6447, 0.427, 0.3517], ["O", 0.4827, 0.5177, 0.0401], ["Dy", 0.6712, 0.8692, 0.4441], ["Al", 0.1364, 0.1096, 0.4619], ["O", 0.4985, 0.2411, 0.4532], ["O", 0.1489, 0.3881, 0.2983], ["O", 0.4091, 0.3091, 0.6889], ["O", 0.2436, 0.6347, 0.1063], ["Al", 0.7374, 0.1341, 0.5606], ["Dy", 0.7801, 0.446, 0.4892], ["O", 0.9684, 0.9851, 0.2167], ["O", 0.4992, 0.3041, 0.2234], ["O", 0.2782, 0.4157, 0.9977], ["O", 0.7102, 0.6112, 0.199], ["O", 0.9104, 0.5052, 0.3522], ["O", 0.1959, 0.9777, 0.0368], ["O", 0.6774, 0.824, 0.0217], ["Dy", 0.475, 0.1194, 0.6759], ["Al", 0.6261, 0.2754, 0.3611], ["O", 0.0279, 0.1877, 0.3904], ["O", 0.6133, 0.8085, 0.7869], ["Al", 0.4743, 0.7512, 0.7591], ["Dy", 0.048, 0.8355, 0.3278], ["Al", 0.913, 0.3445, 0.0749], ["O", 0.4484, 0.7723, 0.6103], ["O", 0.2091, 0.7388, 0.6743], ["O", 0.6206, 0.2413, 0.6332], ["O", 0.9825, 0.7914, 0.7417], ["O", 0.1853, 0.9757, 0.3978], ["O", 0.0829, 0.0813, 0.5996], ["Al", 0.3403, 0.5141, 0.0974], ["Dy", 0.9303, 0.9561, 0.6353], ["Al", 0.6194, 0.5245, 0.7426], ["Dy", 0.2784, 0.8058, 0.0141], ["O", 0.2992, 0.7188, 0.4165], ["O", 0.2307, 0.4736, 0.754], ["O", 0.6702, 0.1574, 0.2682], ["Dy", 0.3423, 0.3648, 0.3351], ["O", 0.9867, 0.8059, 0.5051], ["O", 0.8334, 0.0687, 0.0192], ["O", 0.7459, 0.5883, 0.7937], ["O", 0.3897, 0.0239, 0.5393], ["O", 0.629, 0.016, 0.5845], ["Al", 0.13, 0.818, 0.787], ["Al", 0.6657, 0.9331, 0.7144], ["Al", 0.83, 0.6318, 0.291], ["Dy", 0.8068, 0.7649, 0.8515], ["O", 0.9848, 0.4769, 0.0569], ["O", 0.9947, 0.5035, 0.8046], ["O", 0.9986, 0.0591, 0.8334], ["O", 0.7789, 0.691, 0.427], ["O", 0.4846, 0.5973, 0.7763], ["O", 0.7924, 0.9527, 0.8008], ["Al", 0.507, 0.3585, 0.5761], ["Al", 0.7088, 0.2861, 0.7509], ["O", 0.1136, 0.4735, 0.5202], ["O", 0.599, 0.3904, 0.8123], ["Al", 0.1228, 0.0911, 0.7483], ["Dy", 0.0957, 0.5979, 0.6687], ["Dy", 0.0405, 0.0902, 0.052], ["Dy", 0.2805, 0.8618, 0.5533], ["O", 0.4011, 0.8243, 0.8729], ["Dy", 0.2728, 0.9946, 0.2094], ["O", 0.1758, 0.2327, 0.7679], ["O", 0.4334, 0.8839, 0.1165]]}, "run_times": ["r²SCAN and HSE06 on the channel's crystal in our DFT code (8 atoms): 8 s on 16 vCPUs (Intel Xeon).", "melt, quench and vibrations of the glass with PET-MAD, 6 runs (110 atoms): 908 to 1,233 s each on 4 vCPUs (Intel Xeon).", "r²SCAN relaxation of the glass in our DFT code, 6 runs (110 atoms): 151 to 735 s each on 16 vCPUs (AMD EPYC, Intel Xeon).", "levels of the glass in our DFT code, once with HSE06 and twice with dielectric-dependent PBE0, 6 runs (110 atoms): 207 to 403 s each on 16 vCPUs (AMD EPYC, Intel Xeon).", "melt and quench of the insulator on the channel with PET-MAD, 10 runs (280 atoms): 691 to 2,024 s each on 16 vCPUs (AMD EPYC, Intel Xeon).", "r²SCAN relaxation of the stack in our DFT code, 10 runs (376 atoms): 154 to 596 s each on 16 vCPUs (AMD EPYC, Intel Xeon)."]}